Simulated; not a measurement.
{"formula": "FrNbOBr4", "space_group": "C2", "property": "refractive index and optical absorption", "method": {"name": "r²SCAN+rVV10 by independent particles, moved to HSE06's gap, without excitons, local fields, phonons or spin–orbit coupling", "program": "dft", "known_error": "In our tests on 54 crystals with direct gaps over 1.2 eV, it missed the refractive index measured below the gap by 3% on average, while Abbe numbers were about a quarter too high, and absorption near the edge was often only half the measured."}, "notes": ["The onsets share the error of HSE06's gap. In our tests on 25 oxides of early transition metals to which it gave 2 to 4 eV, HSE06 missed the measured gap, mostly an edge of absorption, by 0.4 eV on average, and was usually too wide.", "The remaining notes are on the crystal's structure and ground state.", "Nearly all the compounds of Fr from which the hull is built are copies of like elements' compounds, so a missing competing phase is likelier than usual.", "The gap of a halide in r²SCAN+rVV10 is typically 25 to 35% too narrow, by our tests.", "With spin–orbit coupling a gap in r²SCAN+rVV10 is usually too narrow, so it needn't be nearer the real one than the gap without."], "caution": "Some of these results are doubtful; see the notes after them.", "structure": {"cell": {"a": 12.949, "b": 4.074, "c": 8.548, "beta": 110.8}, "sites": [["Fr", "2a", 0, 0, 0], ["Nb", "2b", 0, 0.4272, 0.5], ["O", "2b", 0, 0.998, 0.5], ["Br", "4c", 0.1418, 0.5067, 0.3616], ["Br", "4c", 0.1553, 0.5018, 0.7871]], "relaxed_in": "r²SCAN+rVV10", "starting_structure": "a guess, made by putting other elements into another crystal's structure, with its cell estimated from like compounds, by learned potentials and a fit to DFT's volumes"}, "values": {"refractive_index_at_long_wavelengths": 2.09, "electronic_permittivity": 4.37, "refractive_index_at_589_nm": 2.24, "refractive_index_at_589_nm_by_polarisation": {"along b": 2.02, "nearly perpendicular to the ab plane": 2.28, "at 8° from a": 2.41}, "birefringence_at_long_wavelengths": 0.233, "birefringence_at_589_nm": 0.389, "abbe_number": 6.8, "onset_of_direct_absorption_at_1_per_μm_eV": 2.83, "onset_above_band_gap_eV": 0.04, "onset_of_direct_absorption_at_10_per_μm_eV": 2.97, "direct_absorption_at_589_nm_per_μm": 0, "efficiency_of_an_ideal_solar_cell_0.5_μm_thick_by_direct_absorption_percent": 6.5}, "ground_state": {"method": "r²SCAN+rVV10", "program": "dft", "energy_above_hull_meV_per_atom": 10, "magnetic_order": "none"}, "notes_on_the_results": {"notes": ["Every transition is moved up by 0.69 eV, which makes the least direct gap 2.82 eV, as in HSE06. The band gap in HSE06 is 2.80 eV, and without phonons nothing is absorbed between the two.", "The transition across r²SCAN+rVV10's least direct gap, at Γ, is weak: its Kane energy 2|p|²/m is 0.71 eV, as a mean over polarisations. The first transition at that point whose mean Kane energy is 1 eV or more lies 2.90 eV higher.", "Some polarisation reaches 1 per μm at 2.82 eV, and at 3.04 eV all of them do, a spread of 0.21 eV. The first polarisation lies at 14° from a and the last along b, 90° apart.", "Up to 10 eV, the mean ε₂, smoothed by 0.1 eV, has 5 peaks, of which the lowest in energy and the most prominent are 3.7 at 3.1 eV, 3.4 at 3.9 eV, 4.1 at 7.0 eV and 4.2 at 8.9 eV.", "Sunlight (AM1.5G) offers 3.1 mA/cm² above the band gap of 2.80 eV, of which a film 500 nm thick on a mirror, with no reflection at its front, absorbs 2.8. With only the radiative loss of a perfect absorber with that gap, a film's efficiency would be 6.5%.", "Spin–orbit coupling, which is left out, narrows the least direct gap by 0.16 eV, and may move the onsets by as much. The Abbe number would be lower, with the edge so near to blue light."]}, "run_times": {"this_property": ["HSE06 single point with band energies (7 atoms, 60 k-points, bands at 6 k-points): 21 s on 16 vCPUs (Intel Xeon).", "r²SCAN+rVV10 single point with independent-particle optics, 2 runs (7 atoms, 108 k-points): 1.7 min (1 k-point for the optics, 19 empty bands) and 11 min (43 empty bands, k·p interpolation between the k-points) on 4 vCPUs (Intel Xeon).", "Together these used 55 vCPU-minutes."]}}